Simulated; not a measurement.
{"formula": "CuMgF4", "space_group": "I4/mcm", "property": "a calculation that gave no result", "of": {"calculation": "magnetocrystalline anisotropy", "settings": {"functional": "r2SCAN", "self-consistent": false}}, "method": {"name": "magnetocrystalline anisotropy, for the crystal as relaxed in r²SCAN+U (U = 3 eV on Cu)", "program": "dft"}, "notes": ["The remaining notes are on the crystal's structure and ground state.", "In our tests on five chlorides and bromides, the gap in r²SCAN with a U was up to 1.5 eV too narrow. We have tested no fluoride, whose gap may be several eV too narrow.", "r²SCAN+U can choose the wrong magnetic order, or give one to a crystal that really has none."], "structure": {"cell": {"a": 5.01, "c": 9.922}, "sites": [["Cu", "4d", 0, 0.5, 0], ["Mg", "4a", 0, 0, 0.25], ["F", "16l", 0.1922, 0.6922, 0.134]], "relaxed_in": "r²SCAN+U (U = 3 eV on Cu)", "starting_structure": "a calculated one from the Materials Project"}, "ground_state": {"method": "r²SCAN+U", "program": "dft", "energy_above_hull_meV_per_atom": 76, "magnetic_order": "antiferromagnetic"}, "notes_on_the_results": {"notes": ["The anisotropy is not settled, since the spins' response to spin–orbit coupling could not be solved in second variation. Self-consistent runs, which don't need that response, weren't made."]}, "run_times": {"this_calculation": ["r²SCAN single point with force-theorem magnetic anisotropy, stopped by an error (24 atoms, 75 k-points, spin-polarised): 15 s on 16 vCPUs (AMD EPYC).", "r²SCAN single point (24 atoms, 75 k-points, spin-polarised): 67 s on 4 vCPUs (Intel Xeon).", "pymatgen, Ewald sums of magnetic dipoles: 1 s on 4 vCPUs (Intel Xeon).", "Together these used 8.5 vCPU-minutes."]}}